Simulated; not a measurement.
{"formula": "Ag2F5", "space_group": "P-1", "property": "effective masses", "method": {"name": "r²SCAN without spin–orbit coupling or phonons, as the bare bands' conductivity masses, averaged over each edge's carriers at 300 K", "program": "The DFT code and BoltzTraP2 26.3.1", "known_error": "We have no test on magnets, whose masses depend strongly on the functional."}, "notes": ["A carrier's mass is the harmonic mean over directions.", "The distance to the next band is the least at one k-point, among the states within 0.1 eV of the edge.", "A density-of-states mass is that of one band with both spins which would hold as many carriers.", "The moments are held in their order, which a real crystal may have lost at 300 K. Another order, even of nearly the same energy, can halve or double a heavy mass.", "Coordinates of k are in the reciprocal axes of the conventional cell.", "The remaining notes are on the crystal's structure and ground state.", "r²SCAN can choose the wrong magnetic order, or give one to a crystal that really has none."], "caution": "Some of these results are doubtful; see the notes after them.", "structure": {"cell": {"a": 4.923, "b": 7.373, "c": 11.178, "alpha": 88.72, "beta": 90.75, "gamma": 105.72}, "sites": [["Ag", "1a", 0, 0, 0], ["Ag", "1b", 0, 0, 0.5], ["Ag", "1c", 0, 0.5, 0], ["Ag", "1g", 0, 0.5, 0.5], ["Ag", "2i", 0.455, 0.2876, 0.2672], ["Ag", "2i", 0.4561, 0.7786, 0.2517], ["F", "2i", 0.0151, 0.6594, 0.6355], ["F", "2i", 0.069, 0.7766, 0.9234], ["F", "2i", 0.1164, 0.6256, 0.1599], ["F", "2i", 0.1639, 0.7304, 0.4079], ["F", "2i", 0.2103, 0.0551, 0.6595], ["F", "2i", 0.3092, 0.1677, 0.9133], ["F", "2i", 0.3439, 0.0497, 0.1845], ["F", "2i", 0.3878, 0.1457, 0.4191], ["F", "2i", 0.4414, 0.4749, 0.6483], ["F", "2i", 0.47, 0.5724, 0.8803]], "relaxed_in": "r²SCAN", "starting_structure": "a measured one from the Crystallography Open Database"}, "values": {"electron_mass_mₑ": 1.9, "electron_masses_by_direction_mₑ": {"at 14° from [111]": 0.9, "at 11° from [11−1]": 2.8, "at 20° from [1−10]": 11}, "electron_density_of_states_mass_mₑ": 1.9, "effective_density_of_conduction_states_at_300_K_per_cm3": 6.4e+19, "conduction_bottom_at": "zone-boundary point k = (−0.5, 0.5, 0.5)", "distance_to_the_next_conduction_band_of_its_spin_eV": 0.23, "distance_to_the_conduction_bottom_of_the_other_spin_eV": 0.1, "hole_mass_mₑ": 2.8, "hole_masses_by_direction_mₑ": {"at 17° from [111]": 1.4, "at 9° from [1−10]": 4.9, "at 23° from [11−1]": 6.7}, "hole_density_of_states_mass_mₑ": 2.1, "effective_density_of_valence_states_at_300_K_per_cm3": 7.6e+19, "valence_top_at": "Γ", "distance_to_the_next_valence_band_of_its_spin_eV": 0.13, "distance_to_the_valence_top_of_the_other_spin_eV": 0.12}, "ground_state": {"method": "r²SCAN", "program": "dft", "energy_above_hull_meV_per_atom": 0, "magnetic_order": "ferrimagnetic"}, "notes_on_the_results": {"notes": ["The gap of these bands, 0.43 eV, is well under HSE06's, 1.83, so their edges may be other states than the real ones, or have other shapes.", "The remaining notes are on the crystal's structure and ground state.", "Its opposed Ag moments are equal, as in an antiferromagnet, and it counts as ferrimagnetic only because no symmetry relates their sites.", "Against the structure on which the magnetic orders were first compared, the lowest one's relaxation strains the crystal by up to 1.1% and shifts atoms by up to 0.15 Å.", "Without a U, the gap in r²SCAN of a compound with moments on an open d shell can be several times too narrow."]}, "run_times": {"this_property": ["r²SCAN single point with band energies, 8 runs (28 atoms, 240 k-points, spin-polarised): from 84 s (bands at 71 k-points) to 2.3 min (bands at 150 k-points) on 16 vCPUs (AMD EPYC), summing to 16 min.", "BoltzTraP2, band interpolation and Boltzmann transport (28 atoms, 12 bands, 592 irreducible k-points): 6 s on 4 vCPUs (AMD EPYC).", "Together these used 4.2 vCPU-hours."]}}